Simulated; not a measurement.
{"formula": "Li2LaNpO6", "space_group": "R-3", "property": "orbital make-up of the electronic states", "method": {"name": "r²SCAN, with Löwdin's projections of the states", "program": "our DFT code", "known_error": "In our tests on 61 crystals, our DFT code and VASP agreed within 0.05 eV on a centre and 1 point on a share nine times in ten, but another choice of orbitals often changes a share by 10 to 60% of itself, and typically moves a centre by 0.1 eV, or by 0.3 for an early metal's d and 0.7 for a metal's p."}, "notes": ["Our DFT code projects the states on free atoms' orbitals, made orthogonal by Löwdin's method, and our own script averages over energy, so counts and shares are approximate.", "A shell's centre is the mean energy of the middle 80% of its filled states, over all its element's atoms, and its marks are the means around their 10% and 90% points. Its count includes its share of the bonds, so a formally empty shell has one too.", "What a shell has below the lowest energy that is counted, as in the 2s bands of N, O and F, is left out, so its count can be short.", "Energies are from the valence-band top, and states are counted down to −12 eV. A shell may have gaps between its marks, so its centre is a mean and needn't be a level. Weight in a distant band can pull a mark far out, and the centre too.", "In reality the 5f states of Np are much changed by spin–orbit coupling and by correlation, which are left out, so their figures are only a rough guide.", "The shares of the highest filled and the lowest empty state are means over any states that are degenerate with them. Those within 0.3 eV can differ, since a flatter band nearby can outweigh that state.", "The rest of the states lies in shells that aren't named, such as most elements' outer s, or in no orbital, as between the atoms. Most metals' empty p shells aren't projected on, so their neighbours' counts and shares take in part of that weight.", "The d shells of La and Np are wide enough to take in part of the neighbours' states, so their weight in the filled states can be too high.", "The f shell of La is empty in the free atom, so its count is mixed in from other states, and its weight in the filled states depends much on the projection.", "The remaining notes are on the crystal's structure and ground state.", "Where empty 5f levels set the gap, that in r²SCAN can be far narrower than a hybrid functional's, and we haven't tested it against measurement.", "With spin–orbit coupling a gap in r²SCAN is usually too narrow, so it needn't be nearer the real one than the gap without."], "structure": {"cell": {"a": 5.33, "c": 16.504}, "sites": [["Li", "6c", 0, 0, 0.1965], ["La", "3a", 0, 0, 0], ["Np", "3b", 0, 0, 0.5], ["O", "18f", 0.0156, 0.3579, 0.2346]], "relaxed_in": "r²SCAN", "starting_structure": "a calculated one from the Alexandria database"}, "values": {"filled_shells": {"La 5d": {"electrons_per_atom": 1.0, "centre_eV": -2.37, "lower_mark_eV": -3.6, "upper_mark_eV": -0.6}, "La 4f": {"electrons_per_atom": 0.2, "centre_eV": -1.32, "lower_mark_eV": -2.9, "upper_mark_eV": -0.1}, "Np 6d": {"electrons_per_atom": 1.7, "centre_eV": -3.17, "lower_mark_eV": -3.6, "upper_mark_eV": -2.3}, "Np 5f": {"electrons_per_atom": 3.5, "centre_eV": -1.87, "lower_mark_eV": -2.8, "upper_mark_eV": -0.4}, "O 2p": {"electrons_per_atom": 4.7, "centre_eV": -1.82, "lower_mark_eV": -3.4, "upper_mark_eV": -0.3}}, "shares_within_0.3_eV_of_the_valence_band_top_percent": {"O 2p": 81, "Np 5f": 9, "La 5d": 1, "La 4f": 1, "the rest": 8}, "shares_within_0.3_eV_of_the_conduction_band_bottom_percent": {"Np 5f": 99}, "shares_of_the_highest_filled_state_percent": {"O 2p": 82, "Np 5f": 8, "La 4f": 1, "the rest": 8}, "shares_of_the_lowest_empty_state_percent": {"Np 5f": 99}}, "ground_state": {"method": "r²SCAN", "program": "our DFT code", "energy_above_hull_meV_per_atom": 50, "magnetic_order": "none"}, "run_times": {"this_property": ["Our DFT code, r²SCAN single point with density of states (10 atoms, 6×6×6 k-mesh, 13×13×13 k-mesh for the density of states): 14 s on 16 vCPUs (Intel Xeon)."]}}